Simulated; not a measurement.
{"title": "The binding of Mn–Mn pairs in Ru", "host": {"structure": "hexagonal close-packed", "space_group": "P6_3/mmc (194)", "sites_in_the_supercell": 96, "its_shortest_side_Å": 10.8}, "method": "Plane-wave PAW DFT in VASP 6.6.1, at 0 K and with no zero-point energy, in one periodic supercell of the ideal crystal. The learned potential PET-MAD proposed starts, and r²SCAN relaxed them. PBEsol and RPBE are single points on those structures, scaled to each one's own volume, and might themselves prefer others. All three share r²SCAN's corrections for a denser k-mesh and for elastic images. Relaxations were at a fixed lattice, at 420 eV on a 3×3×2 shifted mesh. The pairs' began shaken, and any symmetry that they nearly ended with was then made exact. The guests' values are from final single points at 500 eV, on a 4×4×4 shifted mesh, with Gaussian smearing of 0.2 eV extrapolated to none. The denser mesh is 6×6×6 shifted, with r²SCAN's density held, so VASP warns of its stress and forces, which aren't used. The ratios of the host's axes are r²SCAN's in our DFT code, another code. The potential relaxed 20 placings of the pair, and r²SCAN 6 of those: the nearest few, and the potential's lowest. So a lower form, or a bound one further apart, can have been missed. Alone, Mn was relaxed with spin. The pairs were relaxed with spin, with their two moments both parallel and opposed. A run with spin began with a few cycles of PBEsol+U, which aren't meant to converge, so that its moments started full. No value has a U.", "definitions": "A binding energy is the total energy of the two lone guests' cells, less that of the pair's cell and the perfect one, so it's positive where they attract. It's corrected for each cell's elastic energy with its periodic images, by point dipoles in an anisotropic continuum, from r²SCAN's stresses and stiffness in all three methods. Each guest is on the site that r²SCAN found lowest for it alone, of those listed as tried, and may shift in a pair. Only the lowest place of each sort is given, and another, such as a second kind of void, can lie within 0.03 eV. The host lacks only the atoms that the guests replace. No further vacancy, antisite or third guest takes part, and nothing precipitates, though any of those may lie far lower. Spins are collinear, with no spin–orbit coupling. A relaxation volume is that by which the free crystal would swell, and a moment is that in the atom's own sphere. A guest's neighbours are the host's atoms up to 0.35 Å beyond its nearest. A lone guest's offset of under 0.1 Å from its site may only be left from a shaken start.", "lab_check": "Pairs of two substitutional guests narrowly missed one of our marks against measurements. For five first-neighbour pairs of In in Cu and Ag, measured by perturbed angular correlation (tabulated by Baumvol et al., Phys. Rev. B 22, 5115), r²SCAN's mean error is 0.032 eV, or 29% of their mean binding, where the mark was 30%. But its mean error in their differences is 78% of the mean difference, where the mark was 70%. The sign is right in those five, and in five of six others of In in Ag (measured by Sternik and Królas). The sixth, In–Mn, attracts in the lab, while r²SCAN finds next to no binding. No other host, and no non-metal guest, was checked.", "known_errors": "The cell's size is probably the largest error. Going from 108 to 256 atoms moved r²SCAN's binding energy of the closest pair by 0.004 eV (2%) for Al–Al in Cu and 0.005 (10%) for Cu–Cu in Al, but by 0.08 (48%) for Ti–O in Al, whose greatest fell by 0.06 (60%). So one of under about 0.1 eV may be the cell's, even where the methods agree. Relaxing at the coarser settings can leave 0.02 eV, which is 20% of a weak binding of 0.1 eV. In five cases, denser meshes moved r²SCAN's by up to 0.024 eV (at most 14% of a case's largest), and the other two methods', with the shared correction, by up to 0.04 (at most 42%). In two, a higher cutoff with harder datasets moved them by up to 0.008 eV (5%). Those tests moved a lone guest's relaxation volume by up to 1.3 Å³ (20%). A harder search with the same potential, from another seed, found no lower pair in 6 of 6 cases. All these tests were in Al or Cu, but for one of the self-consistent mesh in Mo. Halving the smearing moves a binding energy by 0.005 eV on average (5% of a weak one), and by up to 0.025. No second code has repeated these values.", "host's_volume_per_atom_Å³": {"r²SCAN": 13.56, "PBEsol": 13.33, "RPBE": 13.97}, "lone_guests_in_r²SCAN": {"Mn": {"site": "in place of Ru", "neighbours_Å": "6 Ru at 2.65, 6 Ru at 2.71", "off_its_site_Å": 0.0, "Bader_charge": 0.69, "moment_μB": 3.21, "relaxation_volume_Å³": -0.3, "principal_elastic_dipoles_eV": [-1.1, -1.1, 0.3]}}, "pairs": [{"distance_Å": 2.67, "binding_energy_eV": {"r²SCAN": 0.097, "PBEsol": -0.028, "RPBE": 0.039}, "of_which_the_corrections_eV": {"for_images": 0.001, "to_the_densest_mesh": -0.017}, "r²SCAN": {"their_sites'_distance_Å": 2.65, "shared_neighbours": 4, "change_in_relaxation_volume_Å³": 0.1, "host's_largest_move_Å": 0.01, "first Mn": {"neighbours_Å": "2 Ru at 2.64, 3 Ru at 2.65, 2 Ru at 2.70, 2 Ru at 2.71, 2 Ru at 2.72", "off_its_site_Å": 0.01, "Bader_charge": 0.66, "moment_μB": 3.27}, "second Mn": {"neighbours_Å": "2 Ru at 2.64, 3 Ru at 2.65, 2 Ru at 2.70, 2 Ru at 2.71, 2 Ru at 2.72", "off_its_site_Å": 0.01, "Bader_charge": 0.66, "moment_μB": -3.27}, "other_orders_of_the_moments": [{"moments_μB": [3.3, 3.3], "eV_above": 0.153}]}}, {"distance_Å": 2.71, "binding_energy_eV": {"r²SCAN": 0.044, "PBEsol": -0.035, "RPBE": 0.009}, "of_which_the_corrections_eV": {"for_images": 0.001, "to_the_densest_mesh": -0.011}, "r²SCAN": {"their_sites'_distance_Å": 2.71, "shared_neighbours": 4, "change_in_relaxation_volume_Å³": 0.1, "host's_largest_move_Å": 0.02, "first Mn": {"neighbours_Å": "2 Ru at 2.64, 4 Ru at 2.65, 1 Ru at 2.70, 2 Ru at 2.71, 1 Ru at 2.72, 1 Ru at 2.73", "off_its_site_Å": 0.01, "Bader_charge": 0.65, "moment_μB": 3.25}, "second Mn": {"neighbours_Å": "2 Ru at 2.64, 4 Ru at 2.65, 1 Ru at 2.70, 2 Ru at 2.71, 1 Ru at 2.72, 1 Ru at 2.73", "off_its_site_Å": 0.01, "Bader_charge": 0.65, "moment_μB": -3.25}, "other_orders_of_the_moments": [{"moments_μB": [3.26, 3.26], "eV_above": 0.098}]}}, {"distance_Å": 3.78, "binding_energy_eV": {"r²SCAN": 0.025, "PBEsol": 0.002, "RPBE": 0.004}, "of_which_the_corrections_eV": {"for_images": 0.0, "to_the_densest_mesh": -0.005}, "r²SCAN": {"their_sites'_distance_Å": 3.79, "shared_neighbours": 4, "change_in_relaxation_volume_Å³": 0.0, "host's_largest_move_Å": 0.01, "first Mn": {"neighbours_Å": "3 Ru at 2.64, 3 Ru at 2.65, 4 Ru at 2.71, 2 Ru at 2.72", "off_its_site_Å": 0.0, "Bader_charge": 0.68, "moment_μB": 3.21}, "second Mn": {"neighbours_Å": "3 Ru at 2.64, 3 Ru at 2.65, 4 Ru at 2.71, 2 Ru at 2.72", "off_its_site_Å": 0.0, "Bader_charge": 0.68, "moment_μB": 3.21}, "other_orders_of_the_moments": [{"moments_μB": [3.19, -3.19], "eV_above": 0.072}]}}, {"distance_Å": 4.25, "binding_energy_eV": {"r²SCAN": -0.015, "PBEsol": -0.001, "RPBE": -0.008}, "of_which_the_corrections_eV": {"for_images": 0.001, "to_the_densest_mesh": -0.009}, "r²SCAN": {"their_sites'_distance_Å": 4.27, "shared_neighbours": 3, "change_in_relaxation_volume_Å³": -0.1, "host's_largest_move_Å": 0.01, "first Mn": {"neighbours_Å": "3 Ru at 2.64, 3 Ru at 2.65, 6 Ru at 2.71", "off_its_site_Å": 0.01, "Bader_charge": 0.68, "moment_μB": 3.16}, "second Mn": {"neighbours_Å": "3 Ru at 2.64, 3 Ru at 2.65, 6 Ru at 2.71", "off_its_site_Å": 0.01, "Bader_charge": 0.68, "moment_μB": 3.16}, "other_orders_of_the_moments": [{"moments_μB": [3.12, -3.12], "eV_above": 0.158}]}}, {"distance_Å": 4.69, "binding_energy_eV": {"r²SCAN": 0.037, "PBEsol": 0.014, "RPBE": 0.022}, "of_which_the_corrections_eV": {"for_images": 0.001, "to_the_densest_mesh": 0.001}, "r²SCAN": {"their_sites'_distance_Å": 4.69, "shared_neighbours": 2, "change_in_relaxation_volume_Å³": 0.0, "host's_largest_move_Å": 0.01, "first Mn": {"neighbours_Å": "6 Ru at 2.65, 4 Ru at 2.71, 2 Ru at 2.72", "off_its_site_Å": 0.0, "Bader_charge": 0.69, "moment_μB": 3.21}, "second Mn": {"neighbours_Å": "6 Ru at 2.65, 6 Ru at 2.71", "off_its_site_Å": 0.0, "Bader_charge": 0.69, "moment_μB": -3.23}, "other_orders_of_the_moments": [{"moments_μB": [3.21, 3.21], "eV_above": 0.052}]}}, {"distance_Å": 5.05, "binding_energy_eV": {"r²SCAN": 0.053, "PBEsol": 0.006, "RPBE": 0.026}, "of_which_the_corrections_eV": {"for_images": 0.0, "to_the_densest_mesh": -0.004}, "r²SCAN": {"their_sites'_distance_Å": 5.06, "shared_neighbours": 1, "change_in_relaxation_volume_Å³": 0.0, "host's_largest_move_Å": 0.01, "first Mn": {"neighbours_Å": "1 Ru at 2.64, 5 Ru at 2.65, 5 Ru at 2.71, 1 Ru at 2.72", "off_its_site_Å": 0.0, "Bader_charge": 0.69, "moment_μB": 3.23}, "second Mn": {"neighbours_Å": "1 Ru at 2.64, 5 Ru at 2.65, 5 Ru at 2.71, 1 Ru at 2.72", "off_its_site_Å": 0.0, "Bader_charge": 0.69, "moment_μB": -3.23}, "other_orders_of_the_moments": [{"moments_μB": [3.22, 3.22], "eV_above": 0.081}]}}], "greatest_binding_energy_of_these_eV": {"r²SCAN": 0.097, "PBEsol": 0.014, "RPBE": 0.039}, "the_methods'_agreement": {"the_closest_form": "attracts in r²SCAN and RPBE; repels in PBEsol", "each_method's_lowest_form": "attracts in r²SCAN and RPBE; is within 0.02 eV of no binding in PBEsol", "methods_that_prefer_another_form_than_r²SCAN's_by_over_0.02_eV": ["PBEsol"]}, "pairing_constant": {"about": "The number of pairs over the product of the lone guests' numbers, all three counted per host atom, in a dilute solution at equilibrium. It's summed over the listed forms that bind, each by its number of orientations, and has no vibrational or magnetic entropy, so it's good only to an order of magnitude at best. It's less sure where a lone guest rattles on its site, as F does in Cu, whose 24 orientations could as well count as one. The guests may not move fast enough to reach it.", "log10_at_100_°C": {"r²SCAN": 2.1, "PBEsol": 1.2, "RPBE": 1.6}, "log10_at_400_°C": {"r²SCAN": 1.7, "PBEsol": 1.1, "RPBE": 1.4}}, "atoms_near_r²SCAN's_lowest_pair_Å": "Mn 0.00 0.00 0.00; Mn 1.37 -0.79 -2.14; Ru 0.01 1.56 2.14; Ru 1.36 -2.35 -4.28; Ru 2.72 -0.01 -4.28; Ru -1.34 -0.79 2.14; Ru 0.01 1.55 -2.14; Ru 1.36 -2.35 0.00; Ru 2.72 -0.01 0.00; Ru -1.34 -0.79 -2.14; Ru 1.36 -0.78 2.14; Ru 0.02 -0.01 -4.28; Ru -1.35 2.34 0.00; Ru 2.72 -3.14 -2.14; Ru 4.08 -0.79 -2.14; Ru -2.70 0.00 0.00; Ru 1.37 2.34 -0.01; Ru 2.72 1.56 -2.14; Ru -1.34 -2.36 -0.01; Ru 0.01 -3.14 -2.14", "doubts": ["Some of these results are doubtful; see the notes after them."], "notes_on_the_results": {"doubts": ["The methods' moments differ by over 1 μB in the lone Mn, the pair at 2.67 Å, the pair at 2.71 Å, the pair at 3.78 Å, the pair at 4.25 Å, the pair at 4.69 Å and the pair at 5.05 Å. r²SCAN tends to overstate moments in metals, but any of them may also have missed its lowest state.", "In the pair at 2.67 Å, the pair at 2.71 Å, the pair at 3.78 Å, the pair at 4.25 Å, the pair at 4.69 Å and the pair at 5.05 Å, r²SCAN magnetises the host throughout the cell, which may be its error, and which a larger cell would change."]}, "run_times": ["a reference's energy against its size, by r²SCAN in VASP (2 atoms): 155 s on 32 vCPUs (AMD EPYC).", "a reference's energy against its size, by PBEsol in VASP (2 atoms): 89 s on 32 vCPUs (AMD EPYC).", "a reference's energy against its size, by RPBE in VASP (2 atoms): 108 s on 32 vCPUs (AMD EPYC).", "a relaxation by r²SCAN at the quick settings, in VASP, 14 runs (96 atoms): 1,445 to 17,732 s each on 32 vCPUs (AMD EPYC, Intel Xeon).", "the strained host, for its stiffness, by r²SCAN in VASP, 6 runs (2 atoms): 556 to 1,048 s each on 32 vCPUs (AMD EPYC).", "tests of the perfect cell for a distortion and a moment, by r²SCAN in VASP (96 atoms): 9,716 s on 32 vCPUs (AMD EPYC).", "a single point by r²SCAN at the final settings, and on a denser mesh with its density held, in VASP, 14 runs (96 atoms): 3,997 to 36,368 s each on 32 vCPUs (AMD EPYC, Intel Xeon).", "a search with the learned potential PET-MAD, 2 runs: 39 to 146 s each on 8 vCPUs (AMD EPYC).", "a single point by PBEsol at the final settings, in VASP, 8 runs (96 atoms): 826 to 9,677 s each on 32 vCPUs (AMD EPYC, Intel Xeon).", "a single point by RPBE at the final settings, in VASP, 8 runs (96 atoms): 623 to 10,856 s each on 32 vCPUs (AMD EPYC, Intel Xeon)."]}